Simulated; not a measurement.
{"material": "ScCo on H-terminated diamond(001)", "family": "contacts to diamond", "design": {"semiconductor": "diamond", "face": "(001)", "contact": "ScCo", "termination": "H"}, "name": "ScCo on H-terminated diamond(001)", "semiconductor": "diamond", "semiconductor_face": "(001)", "contact": "ScCo", "contact_structure": "relaxed from COD 1523971", "contact_space_group": "Pm-3m", "spin": "none, so any magnetic order is left out", "terminating_element": "H", "segregated_element": null, "method": "Periodic cells of alternating semiconductor and contact, each with two interfaces and its own orientation of the contact, which takes the strain. The learned potential PET-MAD chose each cell's endings and arrangement. Our DFT code then relaxed all but the semiconductor's middle in r²SCAN (PAW, 480 eV). A barrier joins r²SCAN's Fermi level to the bulk's HSE06 band edges through the electrostatic potential in that middle, with spin–orbit coupling in the valence edge. It and the interface energy are means of the cell's two interfaces. The interface energy is against the bulk semiconductor and the strained contact, whose strain energy is the learned potential's, at the chemical potentials given, which are in the middle of any range that is left free, and against the pure element for any added atoms. That with no reservoir has each cell at the potentials that favour it least, of those that the two crystals allow. A relaxation has settled once its forces are under 0.12 eV/Å and the next step promises under 0.03 eV, or once they are under 0.35 eV/Å and two steps have gained under 0.03 eV.", "check_against_measurements": {"summary": "This method failed its comparison with measurements on such contacts. Against published hole barriers of 38 contacts on bare or terminated diamond, it was 0.62 eV off (root mean square), and 0.31 eV too high on average. The difference between two contacts or terminations was 0.66 eV off, which ties with the 0.67 eV of predicting none. Compounds and interface energies are unchecked. That comparison came before terminated faces were made to keep their order, and a rerun of most of those cases was no better. The calculated gap is 5.30 eV, against a measured 5.47 (as quoted by Baumann and Nemanich, Journal of Applied Physics 83, 2072, 1998). So these values are this method's, and aren't known to be a real contact's.", "properties": {}}, "notes": ["with one cell, the barrier is that of the arrangement found, and another search could give a different one", "every interface is clean and at 0 K; the search lets the outer 3 to 4 Å of each crystal mix, which for a reactive metal can take up most or all of the contact, as that may be only 11 Å thick", "the search is short and can miss the lowest arrangement, and the barriers have no image lowering or band bending", "the k-mesh is shifted to leave out the zone's centre, so states at a band's very edge aren't sampled; a negative barrier means that the Fermi level lies in the band, and its size is rough", "VASP supplied the band edges' small steps from the k-mesh to the true extrema, and the spin–orbit shift", "each face has one terminating atom for each of its outer atoms, and the search favoured arrangements that keep that layer on it under the contact"], "electron_barrier_eV": 4.3, "hole_barrier_eV": 0.99, "hse06_band_gap_eV": 5.3, "interface_energy_J_per_m2": 1.75, "interface_energy_with_no_reservoir_J_per_m2": 2.0, "values_are": "means over the cells", "cells_without_a_result": 0, "barrier_standard_error_eV": 0.14, "barrier_standard_error_is": "from the 0.14 eV by which such a contact's cells usually scatter", "chemical_potentials_against_the_elements_eV": {"C": 0.0, "Sc": -0.32, "Co": -0.32}, "cells": [{"contact_face": "(100)", "contact_strains_percent": [1.5, 1.5], "area_angstrom2": 50.7, "formula": "C184H16Co20Sc25", "electron_barrier_eV": 4.3, "hole_barrier_eV": 0.99, "interface_energy_J_per_m2": 1.75, "k_mesh": [4, 4, 1], "largest_force_eV_per_angstrom": 0.33, "relaxation_settled": true, "thickest_mixed_layer_angstrom": 0.0, "contact_atoms": 45, "contact_atoms_over_3.6_angstrom_from_the_semiconductors": 45, "structure_from_the_learned_potential": {"lattice_angstrom": [[5.035, 5.035, 0.0], [-5.035, 5.035, 0.0], [3.258, -0.764, 41.749]], "species": ["Sc", "Sc", "Sc", "Sc", "Sc", "Co", "Co", "Co", "Co", "Co", "Sc", "Sc", "Sc", "Sc", "Sc", "H", "H", "H", "H", "H", "H", "H", "H", "C", "C", "C", "C", "C", "C", "C", "C", "C", "C", "C", "C", "C", "C", "C", "C", "C", "C", "C", "C", "C", "C", "C", "C", "C", "C", "C", "C", "C", "C", "C", "C", "C", "C", "C", "C", "C", "C", "C", "C", "C", "C", "C", "C", "C", "C", "C", "C", "C", "C", "C", "C", "C", "C", "C", "C", "C", "C", "C", "C", "C", "C", "C", "C", "C", "C", "C", "C", "C", "C", "C", "C", "C", "C", "C", "C", "C", "C", "C", "C", "C", "C", "C", "C", "C", "C", "C", "C", "C", "C", "C", "C", "C", "C", "C", "C", "C", "C", "C", "C", "C", "C", "C", "C", "C", "C", "C", "C", "C", "C", "C", "C", "C", "C", "C", "C", "C", "C", "C", "C", "C", "C", "C", "C", "C", "C", "C", "C", "C", "C", "C", "C", "C", "C", "C", "C", "C", "C", "C", "C", "C", "C", "C", "C", "C", "C", "C", "C", "C", "C", "C", "C", "C", "C", "C", "C", "C", "C", "C", "C", "C", "C", "C", "C", "C", "C", "C", "C", "C", "C", "C", "C", "C", "C", "C", "C", "C", "C", "C", "C", "C", "C", "C", "C", "H", "H", "H", "H", "H", "H", "H", "H", "Sc", "Sc", "Sc", "Sc", "Sc", "Co", "Co", "Co", "Co", "Co", "Sc", "Sc", "Sc", "Sc", "Sc", "Co", "Co", "Co", "Co", "Co", "Sc", "Sc", "Sc", "Sc", "Sc", "Co", "Co", "Co", "Co", "Co"], "cartesian_positions_angstrom": [[-1.37, 6.544, -17.897], [-2.378, 3.524, -17.897], [-0.364, 9.565, -17.897], [1.652, 5.537, -17.896], [0.644, 2.516, -17.888], [0.644, 7.554, -16.252], [-3.385, 5.544, -16.247], [2.656, 3.525, -16.247], [-1.367, 1.513, -16.249], [-0.361, 4.532, -16.248], [-1.366, 6.55, -14.893], [-0.361, 9.571, -14.895], [-2.376, 3.531, -14.895], [1.656, 5.545, -14.894], [0.643, 2.524, -14.876], [-0.003, 3.797, -10.716], [2.521, 6.279, -10.714], [2.522, 3.787, -10.717], [-2.523, 6.287, -10.72], [0.0, 6.284, -10.706], [-2.526, 3.799, -10.719], [0.006, 1.246, -10.716], [-0.003, 8.826, -10.72], [0.0, 4.229, -9.712], [-2.521, 4.228, -9.714], [-0.003, 5.847, -9.705], [2.519, 5.845, -9.712], [2.519, 4.224, -9.717], [-0.001, 0.805, -9.716], [-2.522, 5.849, -9.72], [-0.004, 9.259, -9.717], [-1.26, 3.874, -8.901], [-3.782, 3.872, -8.906], [3.778, 6.2, -8.902], [-1.266, 6.2, -8.902], [1.26, 3.871, -8.902], [-3.78, 6.2, -8.904], [1.26, 6.2, -8.904], [3.778, 3.871, -8.903], [1.258, 2.519, -8.09], [1.253, 7.554, -8.093], [-1.259, 7.555, -8.09], [-1.262, 2.521, -8.089], [1.26, 5.034, -7.915], [-1.254, 5.037, -7.912], [3.781, 5.034, -7.912], [-3.776, 5.034, -7.913], [-0.002, 7.557, -7.159], [-0.002, 2.514, -7.164], [2.517, 2.516, -7.164], [-2.523, 2.521, -7.165], [0.003, 5.035, -7.061], [5.037, 5.034, -7.062], [2.519, 5.033, -7.064], [-2.516, 5.036, -7.063], [2.513, 3.761, -6.224], [0.002, 3.76, -6.225], [0.0, 6.307, -6.224], [-2.518, 3.764, -6.224], [2.516, 6.308, -6.228], [0.001, 1.271, -6.225], [-0.003, 8.803, -6.222], [-2.513, 6.308, -6.224], [1.258, 3.762, -5.335], [-1.261, 3.763, -5.337], [-1.26, 1.272, -5.337], [1.258, 8.799, -5.337], [-1.257, 6.31, -5.334], [-1.262, 8.796, -5.335], [1.258, 6.307, -5.337], [1.262, 1.273, -5.337], [1.257, 5.034, -4.454], [-3.777, 5.037, -4.452], [3.778, 5.036, -4.453], [-1.257, 5.035, -4.454], [-1.256, 2.518, -4.445], [-1.263, 7.552, -4.44], [1.262, 7.552, -4.443], [1.258, 2.519, -4.444], [0.0, 0.0, -3.561], [0.0, 2.518, -3.561], [-2.518, 2.518, -3.561], [-2.518, 5.036, -3.561], [2.518, 2.518, -3.561], [2.518, 5.036, -3.561], [0.0, 5.036, -3.561], [0.0, 7.553, -3.561], [0.0, 1.259, -2.67], [0.0, 3.777, -2.67], [-2.518, 3.777, -2.67], [-2.518, 6.294, -2.67], [2.518, 3.777, -2.67], [2.518, 6.294, -2.67], [0.0, 6.294, -2.67], [0.0, 8.812, -2.67], [-3.777, 3.777, -1.78], [1.259, 1.259, -1.78], [-1.259, 1.259, -1.78], [-1.259, 3.777, -1.78], [-1.259, 6.294, -1.78], [3.777, 3.777, -1.78], [1.259, 3.777, -1.78], [1.259, 6.294, -1.78], [-3.777, 5.036, -0.89], [1.259, 2.518, -0.89], [-1.259, 2.518, -0.89], [-1.259, 5.036, -0.89], [-1.259, 7.553, -0.89], [3.777, 5.036, -0.89], [1.259, 5.036, -0.89], [1.259, 7.553, -0.89], [-2.518, 2.518, 0.0], [-2.518, 5.036, 0.0], [0.0, 0.0, 0.0], [0.0, 2.518, 0.0], [0.0, 5.036, 0.0], [0.0, 7.553, 0.0], [2.518, 2.518, 0.0], [2.518, 5.036, 0.0], [-2.518, 3.777, 0.89], [-2.518, 6.294, 0.89], [0.0, 1.259, 0.89], [0.0, 3.777, 0.89], [0.0, 6.294, 0.89], [0.0, 8.812, 0.89], [2.518, 3.777, 0.89], [2.518, 6.294, 0.89], [-1.259, 1.259, 1.78], [-1.259, 3.777, 1.78], [-3.777, 3.777, 1.78], [1.259, 1.259, 1.78], [1.259, 3.777, 1.78], [1.259, 6.294, 1.78], [-1.259, 6.294, 1.78], [3.777, 3.777, 1.78], [-1.259, 2.518, 2.67], [-1.259, 5.036, 2.67], [-3.777, 5.036, 2.67], [1.259, 2.518, 2.67], [1.259, 5.036, 2.67], [1.259, 7.553, 2.67], [-1.259, 7.553, 2.67], [3.777, 5.036, 2.67], [0.0, 0.0, 3.561], [0.0, 2.518, 3.561], [-2.518, 2.518, 3.561], [-2.518, 5.036, 3.561], [2.518, 2.518, 3.561], [2.518, 5.036, 3.561], [0.0, 5.036, 3.561], [0.0, 7.553, 3.561], [2.525, 6.295, 4.444], [-2.518, 6.293, 4.444], [2.518, 3.774, 4.443], [-2.518, 3.78, 4.442], [0.001, 8.812, 4.456], [0.0, 1.258, 4.455], [0.001, 6.294, 4.451], [0.002, 3.778, 4.453], [1.276, 6.295, 5.335], [3.766, 6.293, 5.342], [1.274, 3.778, 5.337], [-3.761, 3.777, 5.337], [-3.762, 6.292, 5.34], [3.761, 3.775, 5.338], [-1.272, 6.296, 5.336], [-1.272, 3.776, 5.338], [1.275, 5.037, 6.226], [3.764, 5.033, 6.225], [-1.276, 5.037, 6.226], [1.275, 7.554, 6.226], [-3.762, 5.033, 6.226], [-1.27, 7.552, 6.227], [1.274, 2.518, 6.225], [-1.274, 2.516, 6.226], [-0.001, 5.034, 7.064], [0.003, 7.549, 7.064], [0.0, 2.518, 7.064], [0.0, -0.001, 7.066], [-2.521, 5.037, 7.168], [2.521, 5.034, 7.167], [-2.517, 7.556, 7.167], [2.519, 7.548, 7.168], [0.002, 6.292, 7.915], [-0.002, 3.776, 7.916], [0.002, 8.808, 7.914], [0.004, 1.259, 7.914], [-2.516, 3.776, 8.089], [2.516, 6.291, 8.093], [-2.512, 6.296, 8.091], [2.517, 3.776, 8.094], [1.162, 3.772, 8.9], [-1.165, 3.773, 8.902], [1.164, 6.299, 8.904], [-1.162, 6.297, 8.903], [1.168, 1.254, 8.902], [1.168, 8.814, 8.901], [-1.163, 1.254, 8.9], [-1.164, 8.818, 8.904], [0.81, 2.514, 9.71], [0.809, 5.033, 9.703], [-0.81, 5.034, 9.708], [4.227, 5.036, 9.718], [-4.229, 5.032, 9.71], [-0.809, 7.557, 9.709], [-0.807, 2.514, 9.707], [0.811, 7.559, 9.713], [1.237, 2.515, 10.716], [-1.244, 5.028, 10.712], [1.234, 5.035, 10.71], [-1.257, 7.564, 10.706], [3.794, 5.042, 10.721], [-3.799, 5.036, 10.713], [-1.238, 2.514, 10.709], [1.246, 7.555, 10.716], [-2.141, 3.764, 14.768], [1.884, 5.78, 14.759], [0.878, 2.756, 14.769], [-0.128, 9.806, 14.768], [-1.137, 6.784, 14.767], [-1.135, 1.75, 16.129], [0.882, 7.793, 16.128], [-0.126, 4.772, 16.13], [-3.147, 5.778, 16.131], [2.895, 3.766, 16.128], [-2.141, 3.762, 17.776], [1.887, 5.777, 17.772], [-0.127, 9.805, 17.776], [0.88, 2.755, 17.777], [-1.134, 6.784, 17.777], [-3.148, 5.778, 19.28], [0.88, 7.792, 19.279], [-0.126, 4.771, 19.279], [-1.134, 1.75, 19.279], [2.895, 3.764, 19.28], [-0.127, 9.807, 20.815], [-1.134, 6.786, 20.818], [-2.141, 3.764, 20.815], [1.887, 5.778, 20.813], [0.88, 2.758, 20.815], [-3.147, 5.78, 22.35], [0.88, 7.794, 22.35], [-0.126, 4.773, 22.35], [-1.134, 1.751, 22.349], [2.895, 3.766, 22.35]]}, "structure_relaxed_in_r2scan": {"lattice_angstrom": [[5.035, 5.035, 0.0], [-5.035, 5.035, 0.0], [3.244, -0.772, 41.702]], "species": ["Sc", "Sc", "Sc", "Sc", "Sc", "Co", "Co", "Co", "Co", "Co", "Sc", "Sc", "Sc", "Sc", "Sc", "H", "H", "H", "H", "H", "H", "H", "H", "C", "C", "C", "C", "C", "C", "C", "C", "C", "C", "C", "C", "C", "C", "C", "C", "C", "C", "C", "C", "C", "C", "C", "C", "C", "C", "C", "C", "C", "C", "C", "C", "C", "C", "C", "C", "C", "C", "C", "C", "C", "C", "C", "C", "C", "C", "C", "C", "C", "C", "C", "C", "C", "C", "C", "C", "C", "C", "C", "C", "C", "C", "C", "C", "C", "C", "C", "C", "C", "C", "C", "C", "C", "C", "C", "C", "C", "C", "C", "C", "C", "C", "C", "C", "C", "C", "C", "C", "C", "C", "C", "C", "C", "C", "C", "C", "C", "C", "C", "C", "C", "C", "C", "C", "C", "C", "C", "C", "C", "C", "C", "C", "C", "C", "C", "C", "C", "C", "C", "C", "C", "C", "C", "C", "C", "C", "C", "C", "C", "C", "C", "C", "C", "C", "C", "C", "C", "C", "C", "C", "C", "C", "C", "C", "C", "C", "C", "C", "C", "C", "C", "C", "C", "C", "C", "C", "C", "C", "C", "C", "C", "C", "C", "C", "C", "C", "C", "C", "C", "C", "C", "C", "C", "C", "C", "C", "C", "C", "C", "C", "C", "C", "C", "C", "H", "H", "H", "H", "H", "H", "H", "H", "Sc", "Sc", "Sc", "Sc", "Sc", "Co", "Co", "Co", "Co", "Co", "Sc", "Sc", "Sc", "Sc", "Sc", "Co", "Co", "Co", "Co", "Co", "Sc", "Sc", "Sc", "Sc", "Sc", "Co", "Co", "Co", "Co", "Co"], "cartesian_positions_angstrom": [[-1.363, 6.547, -17.863], [-2.37, 3.526, -17.861], [-0.356, 9.568, -17.86], [1.658, 5.54, -17.861], [0.651, 2.519, -17.865], [0.651, 7.554, -16.232], [-3.378, 5.538, -16.235], [2.666, 3.527, -16.234], [-1.364, 1.51, -16.233], [-0.356, 4.533, -16.235], [-1.364, 6.548, -14.892], [-0.356, 9.568, -14.884], [-2.369, 3.525, -14.886], [1.657, 5.539, -14.886], [0.652, 2.517, -14.896], [-0.004, 3.795, -10.728], [2.52, 6.276, -10.729], [2.516, 3.796, -10.73], [-2.518, 6.278, -10.732], [0.001, 6.267, -10.729], [-2.511, 3.796, -10.728], [0.005, 1.238, -10.736], [0.005, 8.826, -10.732], [-0.001, 4.22, -9.726], [-2.516, 4.226, -9.722], [0.001, 5.843, -9.721], [2.518, 5.846, -9.722], [2.518, 4.226, -9.723], [0.003, 0.806, -9.728], [-2.516, 5.847, -9.725], [0.003, 9.257, -9.726], [-1.258, 3.869, -8.912], [-3.775, 3.865, -8.915], [3.78, 6.202, -8.918], [-1.258, 6.201, -8.913], [1.258, 3.87, -8.913], [-3.776, 6.203, -8.916], [1.261, 6.2, -8.912], [3.78, 3.866, -8.917], [1.26, 2.519, -8.106], [1.26, 7.55, -8.104], [-1.257, 7.552, -8.105], [-1.256, 2.517, -8.107], [1.26, 5.033, -7.919], [-1.26, 5.034, -7.92], [3.779, 5.032, -7.923], [-3.777, 5.034, -7.924], [0.002, 7.553, -7.177], [0.001, 2.516, -7.179], [2.519, 2.518, -7.177], [-2.514, 2.518, -7.179], [-0.001, 5.032, -7.069], [5.036, 5.035, -7.071], [2.519, 5.036, -7.072], [-2.518, 5.033, -7.071], [2.517, 3.764, -6.233], [0.002, 3.758, -6.23], [0.0, 6.305, -6.234], [-2.517, 3.761, -6.231], [2.517, 6.308, -6.233], [0.001, 1.273, -6.233], [-0.001, 8.798, -6.232], [-2.516, 6.307, -6.234], [1.261, 3.763, -5.34], [-1.258, 3.763, -5.34], [-1.258, 1.272, -5.342], [1.258, 8.799, -5.341], [-1.257, 6.306, -5.341], [-1.26, 8.799, -5.34], [1.258, 6.307, -5.341], [1.261, 1.27, -5.341], [1.259, 5.034, -4.454], [-3.776, 5.035, -4.453], [3.776, 5.037, -4.453], [-1.259, 5.034, -4.454], [-1.258, 2.516, -4.446], [-1.26, 7.551, -4.446], [1.26, 7.552, -4.446], [1.258, 2.517, -4.446], [0.0, 0.0, -3.561], [0.0, 2.518, -3.561], [-2.518, 2.518, -3.561], [-2.518, 5.036, -3.561], [2.518, 2.518, -3.561], [2.518, 5.036, -3.561], [0.0, 5.036, -3.561], [0.0, 7.553, -3.561], [0.0, 1.259, -2.67], [0.0, 3.777, -2.67], [-2.518, 3.777, -2.67], [-2.518, 6.294, -2.67], [2.518, 3.777, -2.67], [2.518, 6.294, -2.67], [0.0, 6.294, -2.67], [0.0, 8.812, -2.67], [-3.777, 3.777, -1.78], [1.259, 1.259, -1.78], [-1.259, 1.259, -1.78], [-1.259, 3.777, -1.78], [-1.259, 6.294, -1.78], [3.777, 3.777, -1.78], [1.259, 3.777, -1.78], [1.259, 6.294, -1.78], [-3.777, 5.036, -0.89], [1.259, 2.518, -0.89], [-1.259, 2.518, -0.89], [-1.259, 5.036, -0.89], [-1.259, 7.553, -0.89], [3.777, 5.036, -0.89], [1.259, 5.036, -0.89], [1.259, 7.553, -0.89], [-2.518, 2.518, 0.0], [-2.518, 5.036, 0.0], [0.0, 0.0, 0.0], [0.0, 2.518, 0.0], [0.0, 5.036, 0.0], [0.0, 7.553, 0.0], [2.518, 2.518, 0.0], [2.518, 5.036, 0.0], [-2.518, 3.777, 0.89], [-2.518, 6.294, 0.89], [0.0, 1.259, 0.89], [0.0, 3.777, 0.89], [0.0, 6.294, 0.89], [0.0, 8.812, 0.89], [2.518, 3.777, 0.89], [2.518, 6.294, 0.89], [-1.259, 1.259, 1.78], [-1.259, 3.777, 1.78], [-3.777, 3.777, 1.78], [1.259, 1.259, 1.78], [1.259, 3.777, 1.78], [1.259, 6.294, 1.78], [-1.259, 6.294, 1.78], [3.777, 3.777, 1.78], [-1.259, 2.518, 2.67], [-1.259, 5.036, 2.67], [-3.777, 5.036, 2.67], [1.259, 2.518, 2.67], [1.259, 5.036, 2.67], [1.259, 7.553, 2.67], [-1.259, 7.553, 2.67], [3.777, 5.036, 2.67], [0.0, 0.0, 3.561], [0.0, 2.518, 3.561], [-2.518, 2.518, 3.561], [-2.518, 5.036, 3.561], [2.518, 2.518, 3.561], [2.518, 5.036, 3.561], [0.0, 5.036, 3.561], [0.0, 7.553, 3.561], [2.518, 6.294, 4.446], [-2.52, 6.294, 4.446], [2.519, 3.776, 4.446], [-2.518, 3.777, 4.446], [0.003, 8.812, 4.454], [-0.003, 1.258, 4.455], [-0.002, 6.294, 4.454], [0.003, 3.777, 4.454], [1.271, 6.294, 5.34], [3.762, 6.295, 5.342], [1.274, 3.776, 5.341], [-3.762, 3.777, 5.341], [-3.765, 6.295, 5.341], [3.766, 3.776, 5.339], [-1.274, 6.294, 5.339], [-1.27, 3.776, 5.338], [1.278, 5.035, 6.23], [3.763, 5.035, 6.231], [-1.271, 5.035, 6.23], [1.274, 7.554, 6.231], [-3.762, 5.036, 6.232], [-1.27, 7.552, 6.231], [1.276, 2.517, 6.233], [-1.275, 2.519, 6.231], [0.003, 5.036, 7.067], [0.002, 7.552, 7.071], [-0.0, 2.519, 7.068], [0.0, -0.002, 7.071], [-2.516, 5.033, 7.176], [2.52, 5.036, 7.18], [-2.513, 7.55, 7.178], [2.517, 7.556, 7.178], [0.002, 6.293, 7.921], [0.001, 3.778, 7.92], [0.005, 8.809, 7.923], [0.001, 1.259, 7.919], [-2.517, 3.777, 8.108], [2.517, 6.297, 8.105], [-2.516, 6.29, 8.105], [2.516, 3.775, 8.104], [1.167, 3.78, 8.913], [-1.165, 3.779, 8.912], [1.167, 6.298, 8.916], [-1.166, 6.291, 8.914], [1.167, 1.253, 8.913], [1.171, 8.808, 8.919], [-1.167, 1.258, 8.91], [-1.166, 8.808, 8.909], [0.807, 2.517, 9.715], [0.808, 5.038, 9.721], [-0.812, 5.034, 9.727], [4.232, 5.033, 9.715], [-4.219, 5.031, 9.728], [-0.805, 7.55, 9.719], [-0.812, 2.519, 9.719], [0.816, 7.552, 9.735], [1.238, 2.516, 10.721], [-1.24, 5.034, 10.734], [1.233, 5.037, 10.729], [-1.235, 7.549, 10.725], [3.804, 5.034, 10.722], [-3.79, 5.033, 10.735], [-1.242, 2.52, 10.725], [1.241, 7.546, 10.746], [-2.149, 3.763, 14.767], [1.879, 5.778, 14.763], [0.873, 2.755, 14.765], [-0.135, 9.804, 14.764], [-1.142, 6.783, 14.766], [-1.142, 1.747, 16.11], [0.873, 7.79, 16.11], [-0.134, 4.769, 16.11], [-3.156, 5.776, 16.111], [2.886, 3.763, 16.11], [-2.148, 3.761, 17.741], [1.88, 5.776, 17.739], [-0.134, 9.804, 17.74], [0.873, 2.754, 17.74], [-1.141, 6.783, 17.74], [-3.155, 5.775, 19.256], [0.873, 7.789, 19.256], [-0.134, 4.768, 19.256], [-1.141, 1.747, 19.256], [2.887, 3.761, 19.256], [-0.134, 9.803, 20.791], [-1.141, 6.782, 20.79], [-2.148, 3.761, 20.792], [1.88, 5.775, 20.79], [0.873, 2.754, 20.791], [-3.155, 5.775, 22.326], [0.873, 7.789, 22.326], [-0.134, 4.767, 22.326], [-1.141, 1.746, 22.326], [2.888, 3.761, 22.326]]}}], "notes_on_the_results": {"notes": ["the search could add or remove atoms at the chemical potentials given, as if from a reservoir, and the interface energy includes what that gained; had the two crystals been their only source, with pure elements left over, the same cells would give 2.00 J/m², or less if those elements reacted in turn"]}, "run_times": ["structure search with the learned potential PET-MAD (245 atoms): 1,570 s on 16 vCPUs (AMD EPYC).", "r²SCAN relaxation in our DFT code (245 atoms): 240 s on 16 vCPUs (AMD EPYC).", "r²SCAN single point in our DFT code (245 atoms): 1,579 s on 16 vCPUs (Intel Xeon)."]}